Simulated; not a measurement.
{"formula": "HfTi2Pd4As4", "space_group": "Pm", "property": "Bader charges", "method": {"name": "r²SCAN, with Bader's analysis of the density", "program": "our DFT code", "known_error": "In our tests on over 100 crystals, our DFT code's and VASP's mean charges of an element differed by 0.01 e in the median, and by about 0.3 e at most, in perchlorates, where our DFT code's match a calculation with all the electrons."}, "notes": ["Sites are numbered by element in the order of the structure's list, and are given only where an element's atoms differ by 0.05 e or more.", "A Bader charge is not an oxidation state: in a salt it's usually smaller, and in an alloy it also counts how the atoms share the space.", "Our own script averages the atoms' charges, and gives any maximum of the density on a bond between two like atoms of a non-metal or metalloid to those atoms.", "Electrons between the atoms, as in an electride, count as an atom's unless the density has a maximum there.", "The values leave out spin–orbit coupling."], "structure": {"cell": {"a": 6.463, "b": 3.827, "c": 7.606, "beta": 91.13}, "sites": [["Hf", "1a", 0, 0, 0], ["Ti", "1a", 0.4987, 0, 0.1315], ["Ti", "1b", 0.9141, 0.5, 0.6228], ["Pd", "1a", 0.0887, 0, 0.373], ["Pd", "1a", 0.597, 0, 0.7424], ["Pd", "1b", 0.3064, 0.5, 0.875], ["Pd", "1b", 0.8181, 0.5, 0.2499], ["As", "1a", 0.1905, 0, 0.6836], ["As", "1a", 0.6786, 0, 0.4317], ["As", "1b", 0.2401, 0.5, 0.2001], ["As", "1b", 0.7078, 0.5, 0.934]], "relaxed_in": "r²SCAN", "starting_structure": "a calculated one from the Open Quantum Materials Database"}, "values": {"mean_charges_e": {"Hf": 1.73, "Ti": 1.48, "Pd": -0.44, "As": -0.73}, "charges_of_unlike_sites_e": {"Ti1": 1.46, "Ti2": 1.51, "Pd1": -0.37, "Pd2": -0.35, "Pd3": -0.51, "Pd4": -0.53, "As1": -0.71, "As2": -0.49, "As3": -0.77, "As4": -0.96}, "mean_basin_volumes_Å3": {"Hf": 13.4, "Ti": 10.7, "Pd": 17.9, "As": 20.4}}, "ground_state": {"method": "r²SCAN", "program": "our DFT code", "energy_above_hull_meV_per_atom": 30, "magnetic_order": "none"}, "run_times": {"this_property": ["Our DFT code, r²SCAN single point with Bader charges (11 atoms, 480 k-points): 33 s on 16 vCPUs (AMD EPYC)."]}}